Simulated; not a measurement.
{"formula": "RhRuO4", "space_group": "Cmmm", "property": "magnetic ground state among collinear orders", "method": {"name": "r²SCAN", "program": "dft", "known_error": "On oxides and halides that come out as metals without a U in our tests, it told rightly whether a magnet has a net moment or is an antiferromagnet in 25 of 44, and gave moments to 32 of 38 that have no magnetic order. Its competing phases and elements may have used one too. Put on one zero, their energies agreed within 0.13 meV per atom in nine of ten, but about one magnetic run in fifty ended in another state."}, "notes": ["The moments are spins alone, and a site's is that within a sphere whose radius is about 0.4 of its atom's shortest bond. That holds only a third to three quarters of a 4d or 5d ion's spin.", "Without a U, r²SCAN can turn an insulating oxide or halide with moments into a metal.", "r²SCAN can give a metal moments that are too large, or that the real one lacks, and can choose the wrong order."], "caution": "Some of these results are doubtful; see the notes after them.", "values": {"magnetic_order": "antiferromagnetic", "kind_of_order_is_decided_in_this_method": true, "net_moment_μB_per_formula_unit": 0.0, "site_moments_μB": {"Ru": [0.38, -0.38]}, "list_of_orders": [{"order": "the ground state's order (spins opposed in all of the Ru–Ru pairs at 3.10 Å and all at 4.48 Å)", "energy_meV_per_magnetic_atom": -9.5}, {"order": "spins opposed in all of the Ru–Ru pairs at 3.10 Å and none at 4.48 Å", "energy_meV_per_magnetic_atom": -6.3}, {"order": "no moments", "energy_meV_per_magnetic_atom": 0}]}, "structure": {"cell": {"a": 6.305, "b": 6.386, "c": 3.1}, "sites": [["Rh", "2a", 0, 0, 0], ["Ru", "2c", 0.5, 0, 0.5], ["O", "4h", 0.1979, 0, 0.5], ["O", "4i", 0, 0.3099, 0]], "relaxed_in": "r²SCAN", "starting_structure": "a calculated one from the Open Quantum Materials Database"}, "ground_state": {"method": "r²SCAN", "program": "dft", "energy_above_hull_meV_per_atom": 0}, "notes_on_the_results": {"notes": ["By their coarse meshes of k-points, the list's energies can be several meV off.", "Spins are opposed in all of the Ru–Ru pairs at 3.10 Å and in all at 4.49 Å.", "This is the lowest state found from nine collinear starts. The list's distances and energies, per Ru, are from rougher runs with fewer k-points, on the structure relaxed from parallel spins. With the two compared states relaxed and with the full k-points, this state lies 12.7 meV per Ru below the state without moments.", "The ground state leaves out spin–orbit coupling, which is strong on Ru, and can change or remove the moments, and with them the order and any gap."]}}